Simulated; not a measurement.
{"formula": "Lu2Cu2O5", "space_group": "Pna2_1", "property": "band gap and magnetic moments under pressure", "method": {"name": "r²SCAN, from cells of slightly less and more volume with the shape and atoms relaxed, at 0 K", "program": "dft", "known_error": "In our tests of r²SCAN on nine mostly stiff crystals without moments, the gap's dE/d ln V was on average 1.0 eV from the measured one and its dE/dP 7 meV per GPa, though a soft crystal's error per GPa can be many times that, and those tests say nothing of a magnet's slopes."}, "notes": ["The remaining notes are on the crystal's structure and ground state.", "r²SCAN can choose the wrong magnetic order, or give one to a crystal that really has none."], "caution": "Some of these results are doubtful; see the notes after them.", "structure": {"cell": {"a": 10.689, "b": 3.404, "c": 12.34}, "sites": [["Lu", "4a", 0.0423, 0.2174, 0], ["Lu", "4a", 0.208, 0.2168, 0.3288], ["Cu", "4a", 0.0112, 0.3436, 0.7173], ["Cu", "4a", 0.2382, 0.1516, 0.612], ["O", "4a", 0.0712, 0.2806, 0.5665], ["O", "4a", 0.076, 0.724, 0.3572], ["O", "4a", 0.1248, 0.3255, 0.1645], ["O", "4a", 0.1782, 0.2139, 0.7633], ["O", "4a", 0.1743, 0.7193, 0.9723]], "relaxed_in": "r²SCAN", "starting_structure": "a measured one from the Crystallography Open Database"}, "values": {"gap_slope_with_pressure_meV_per_GPa": 4.3, "gap_slope_with_log_volume_eV": -0.6, "least_direct_gap_slope_with_log_volume_eV": -0.42, "log_moment_slope_with_log_volume": 0.08, "hydrostatic_bulk_modulus_GPa": 138}, "ground_state": {"method": "r²SCAN", "program": "dft", "energy_above_hull_meV_per_atom": 33, "band_gap_eV": 1.47, "magnetic_order": "antiferromagnetic"}, "notes_on_the_results": {"notes": ["With 2% less and more volume (steps of 0.02 in ln V), and the shape and atoms relaxed, in the same magnetic order, the pressure changes by +2.85 and −2.69 GPa, which is a bulk modulus of 138 GPa. Each 1% of volume changes a by 0.31%, b by 0.44% and c by 0.25%.", "The r²SCAN gap changes by +12 meV when squeezed and by −12 meV when stretched, so dE/d ln V is −0.60 eV and dE/dP is 4.3 meV per GPa.", "The least direct gap changes by +8 meV when squeezed and by −9 meV when stretched, so its dE/d ln V is −0.42 eV and its dE/dP is 3.1 meV per GPa.", "The integral of the spin density's size, which is 0.24 μB per atom, changes by −0.16% when squeezed and by +0.16% when stretched, so d ln m/d ln V is 0.08.", "A slope of under 1 eV in the volume is within the method's error, so even its sign is unsure.", "The remaining notes are on the crystal's structure and ground state.", "Without a U, the gap in r²SCAN of a compound with moments on an open d shell can be several times too narrow."]}, "run_times": {"this_property": ["r²SCAN relaxation in a fixed cell, 6 runs (36 atoms, 108 k-points, spin-polarised): from 2.4 min (2 steps) to 4.8 min (5 steps) on 16 vCPUs (AMD EPYC), summing to 21 min.", "r²SCAN single point with band energies, 3 runs (36 atoms, 108 k-points, bands at 47 k-points, spin-polarised): 1.9 to 2.2 min each on 16 vCPUs (AMD EPYC), summing to 6.1 min.", "Together these used 7.1 vCPU-hours."]}}